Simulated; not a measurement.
{"formula": "Zr5Co", "space_group": "Cm", "property": "orbital make-up of the electronic states", "method": {"name": "r²SCAN, with Löwdin's projections of the states", "program": "our DFT code", "known_error": "In our tests on 61 crystals, our DFT code and VASP agreed within 0.05 eV on a centre and 1 point on a share nine times in ten, but another choice of orbitals often changes a share by 10 to 60% of itself, and typically moves a centre by 0.1 eV, or by 0.3 for an early metal's d and 0.7 for a metal's p."}, "notes": ["Our DFT code projects the states on free atoms' orbitals, made orthogonal by Löwdin's method, and our own script averages over energy, so counts and shares are approximate.", "A shell's centre is the mean energy of the middle 80% of its filled states, over all its element's atoms, and its marks are the means around their 10% and 90% points. Its count includes its share of the bonds, so a formally empty shell has one too.", "Energies are from the Fermi level, and states are counted down to −12 eV, or −17 for Zr 4d. A shell may have gaps between its marks, so its centre is a mean and needn't be a level. Weight in a distant band can pull a mark far out, and the centre too.", "Densities of states are of both spins, and are converged to about 5%, except beside narrow peaks and in dips. Those at the Fermi level are averaged over about 0.1 eV, so beside a steep edge they take in its tail.", "The rest of the states lies in shells that aren't named, such as most elements' outer s, or in no orbital, as between the atoms. Most metals' empty p shells aren't projected on, so their neighbours' counts and shares take in part of that weight.", "The remaining notes are on the crystal's structure and ground state.", "r²SCAN puts the magnetic metals Cr, Fe and Co too low in energy beside many of their compounds, so one that has been made can seem unstable, most of all where that element is among its competing phases.", "r²SCAN can give a metal moments that are too large, or that the real one lacks, and can choose the wrong order."], "values": {"filled_shells": {"Zr 4d": {"electrons_per_atom": 3.1, "centre_eV": -1.52, "lower_mark_eV": -3.0, "upper_mark_eV": -0.3}, "Co 3d": {"electrons_per_atom": 7.8, "centre_eV": -2.1, "lower_mark_eV": -3.1, "upper_mark_eV": -0.9}}, "states_at_the_fermi_level_per_eV_per_atom": 1.11, "mean_states_per_eV_per_atom_in_ranges_from_the_fermi_level": {"−1.5 to 0 eV": 1.22, "−0.3 to 0 eV": 1.06, "0 to 0.3 eV": 1.09, "0 to 1.5 eV": 1.08}, "shares_at_the_fermi_level_percent": {"Zr 4d": 76, "Co 3d": 9, "the rest": 14}, "states_at_the_fermi_level_per_eV_per_atom_of_its_element": {"Zr 4d": 1.02, "Co 3d": 0.61}}, "structure": {"cell": {"a": 10.856, "b": 3.204, "c": 7.67, "beta": 108.29}, "sites": [["Zr", "2a", 0, 0, 0], ["Zr", "2a", 0.0423, 0, 0.4142], ["Zr", "2a", 0.2955, 0, 0.1575], ["Zr", "2a", 0.3671, 0, 0.63], ["Zr", "2a", 0.6709, 0, 0.7803], ["Co", "2a", 0.7254, 0, 0.3778]], "relaxed_in": "r²SCAN", "starting_structure": "a calculated one from the Alexandria database"}, "ground_state": {"method": "r²SCAN", "program": "our DFT code", "energy_above_hull_meV_per_atom": 86, "magnetic_order": "antiferromagnetic"}, "notes_on_the_results": {"notes": ["Within 1.5 eV of the Fermi level the density of states, per eV and atom and averaged over about 0.1 eV, is highest (1.42) at −0.80 eV. Within 1.5 eV of the Fermi level it is lowest (0.79) at +0.40 eV."]}, "run_times": {"this_property": ["Our DFT code, r²SCAN single point with density of states (12 atoms, 12×12×12 k-mesh, 21×21×21 k-mesh for the density of states, spin-polarised): 35 min on 16 vCPUs (AMD EPYC)."]}}